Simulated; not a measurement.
{"step": "CH3N* → CH2N* + H*", "face": "Ir(111)", "about": "Part of a network of reactions for the thermal atomic layer deposition of Ir on itself. The slab was cut from the crystal at rev-vdW-DF2's lattice (a = 3.859 Å), and is 11.1 Å thick, with its lowest 67% of atoms held. In rev-vdW-DF2's tests of this slab with Cl, CO and an adatom, a finer k-mesh than the energies' moved an energy of adsorption by up to 0.02 eV (1.0%), a wider cell (where the site was the same) by 0.05 eV (2.3%), and more held layers by 0.06 eV (2.9%), where the percentages are of those energies' mean size.", "method": "Plane-wave PAW DFT in our DFT code. rev-vdW-DF2 made the structures and vibrations, from starts that learned potentials proposed, and r²SCAN+rVV10, optB88-vdW and RPBE are single points on those structures. optB88-vdW is close kin to rev-vdW-DF2, so their agreement shows little, and RPBE has no dispersion, so it binds large fragments too weakly. A star marks what is adsorbed. Each fragment is alone in its cell on a clean face, where a film that grows is crowded and rough. Energies are electronic, with no zero-point energy unless they say so. The slab is Ir96, with its lowest 64 atoms held, in a cell of 1.03 nm² by 27.5 Å, with a dipole correction. Its k-mesh is 2×2 shifted for structures and 3×3 shifted for energies, which are extrapolated from a Gaussian smearing of 0.2 eV. Each energy had a search for lower electronic states. rev-vdW-DF2's also tested for a magnet, and the other methods have spin only where it found one. Wavenumbers are with the slab held still, so by the reduced mass the stretch of a bond to one of its atoms is too low, by up to about half where that atom is much the lighter. Reactants and products are each at their lowest found, and apart, from runs that aren't among those timed here. Atoms count as bonded within 1.22 times the sum of their covalent radii plus 0.1 Å, and hollows of different stacking aren't told apart.", "search": "The learned potential PET-MAD began 18 scans and 40 guesses with the bonds half made, and refined the lowest, which it also tried at 24 other places. Another learned potential climbed from 32 copies of the lowest tops. DFT tried 2 of the lowest paths, and a lower one may exist. Moves between sites and conformers are taken to be faster than the step. One calculator jumped between all these structures, which is the likely cause of any warning on its trajectory's energy.", "known_errors": ["Against 15 barriers of small molecules on Ru, Rh, Ir and NiAl, derived from measurements (three are those of functionals that match molecular beams, one of them RPBE), the mean absolute error was 0.41 eV (46% of the mean size) in rev-vdW-DF2, 0.50 (55%) in r²SCAN+rVV10, 0.35 (39%) in optB88-vdW and 0.16 (18%) in RPBE. On average rev-vdW-DF2 put the 7 from the gas 0.56 eV (77%) too low, the 5 splittings on the surface 0.29 eV (31%) too low and the 3 recombinations 0.28 eV (22%) too high. In rev-vdW-DF2, 29 differences between them of over 0.2 eV (0.87 on average) were 58% off, and 86% had the right sign. So rev-vdW-DF2 missed our pass mark (0.2 eV and 25%, with differences under 50% off and 85% right in sign). RPBE met it. Trends between faces are barely tested. No measured case had a halogen, a precursor or a large ligand, or was on Mo or a silicide.", "A random 162 steps were searched again on PET-MAD alone, about three times as hard and from another seed. In rev-vdW-DF2 its top was over 0.1 eV lower (about 14% of a typical barrier) in 24, and that much higher in 11. Only 10 of the lower ones were converged saddles that lead to the products, and those were at most 0.5 eV lower.", "As a test of the program alone, VASP made r²SCAN+rVV10 single points on the same structures for 1099 steps of smaller fragments without spin. Its barriers differed from our DFT code's by a mean 0.004 eV (0.6% of their mean size), and by at most 0.03."], "outcome": "The top is a saddle that was converged on DFT's forces, with a negative curvature along its mode. DFT relaxations from its two sides gave the structures before and after it. Those could stop at 0.05 eV/Å, so either may be a shelf and no true minimum.", "top_above_the_reactants_eV": {"rev-vdW-DF2": 1.03, "r²SCAN+rVV10": 0.92, "optB88-vdW": 1.12, "RPBE": 1.18, "range": "0.26 eV, 24% of their mean size (0.20 eV without RPBE)"}, "reaction_energy_eV": {"rev-vdW-DF2": 0.18, "r²SCAN+rVV10": 0.03, "optB88-vdW": 0.24, "RPBE": 0.33, "range": "0.30 eV, 154% of their mean size (0.21 eV without RPBE)", "signs": "too near zero to tell"}, "rates": {"about": "By transition-state theory, at kT/h over the highest in free energy of the top and the two sides, with no tunnelling, diffusion or count of equivalent paths. Where two fragments meet, a constant is per site, and is to be multiplied by both coverages. The adsorbate's atoms vibrate harmonically on a rigid slab, with imaginary modes and those under 50 cm⁻¹ raised to that, which understates the entropy of what is loosely bound.", "°C": [200, 300, 400], "forward": {"rev-vdW-DF2_zero_point_change_to_the_top_eV": -0.14, "rev-vdW-DF2_prefactor_over_the_top_at_300_°C_per_s": "4.3e+12", "log10_rate_constant_per_s": {"rev-vdW-DF2": [3.1, 4.8, 6.0], "r²SCAN+rVV10": [4.3, 5.8, 6.9], "optB88-vdW": [2.1, 4.0, 5.3], "RPBE": [1.5, 3.5, 4.9], "range": [2.8, 2.3, 2.0], "range_without_RPBE": [2.2, 1.8, 1.6]}}, "backward": {"rev-vdW-DF2_zero_point_change_to_the_top_eV": -0.02, "rev-vdW-DF2_prefactor_over_the_top_at_300_°C_per_s": "7.3e+12", "log10_rate_constant_per_s": {"rev-vdW-DF2": [3.9, 5.5, 6.6], "r²SCAN+rVV10": [3.5, 5.2, 6.4], "optB88-vdW": [3.6, 5.3, 6.4], "RPBE": [4.0, 5.5, 6.6], "range": [0.5, 0.3, 0.2], "range_without_RPBE": [0.4, 0.3, 0.2]}}}, "in_rev-vdW-DF2": {"apart": {"CH3N*": "N to 3 Ir", "CH2N*": "C to 1 Ir; N to 3 Ir", "H*": "H to 1 Ir"}, "along_the_path": {"before": {"eV_against_the_top_on_the_structures_mesh": -0.92, "parting_C1–H4_Å": 1.1, "bonded": "N to 3 Ir"}, "top": {"eV_against_the_top_on_the_structures_mesh": 0.0, "parting_C1–H4_Å": 1.46, "bonded": "C to 1 Ir; H to 1 Ir; N to 3 Ir"}, "after": {"eV_against_the_top_on_the_structures_mesh": -0.56, "parting_C1–H4_Å": 2.64, "bonded": "C to 1 Ir; H to 3 Ir; N to 3 Ir"}}, "at_the_top": {"bonds_to_the_slab_Å": {"C1–Ir(s)": [2.28], "H4–Ir(s)": [1.68], "N5–Ir(s)": [2.0, 2.0, 2.16]}, "own_bonds_Å": {"C1–H2": 1.1, "C1–H3": 1.1, "C1–N5": 1.39}, "bader_charge_e": -0.4, "bader_charges_e": {"C1": 0.36, "H2": 0.09, "H3": 0.09, "H4": 0.02, "N5": -0.96}, "work_function_eV": {"clean": 5.75, "with_it": 4.93}, "d_band_centre_of_the_bonded_atoms_when_clean_eV": -2.13, "largest_move_of_a_slab_atom_Å": 0.23, "wavenumbers_cm-1": "660i 200 264 317 407 481 489 919 1133 1141 1179 1411 1877 2972 3066", "structure_Å": "C1 0.00 0.00 2.30; H2 0.39 0.85 2.88; H3 -0.54 -0.77 2.87; H4 -1.18 0.68 1.79; N5 0.85 -0.49 1.31; Ir(s) -0.75 0.43 0.19; Ir(s) 0.75 -2.07 0.09; Ir(s) 2.17 0.39 0.09"}}, "run_times": ["a search for a fragment's poses with the learned potential PET-MAD (101 atoms): 263 s on 16 vCPUs (AMD EPYC).", "a search for a step's saddles with the learned potential PET-MAD (101 atoms): 2,092 s on 16 vCPUs (AMD EPYC).", "rev-vdW-DF2 search for a saddle and its ends in our DFT code, with the learned potential PET-MAD choosing the steps (101 atoms): 854 s on 16 vCPUs (AMD EPYC).", "rev-vdW-DF2 relaxation of a slab in our DFT code (96 atoms): 58 s on 16 vCPUs (AMD EPYC).", "rev-vdW-DF2 single point on a slab in our DFT code, with a search for lower electronic states, 3 runs (96 to 101 atoms): 30 to 652 s each on 16 vCPUs (AMD EPYC).", "r²SCAN+rVV10 single point on a slab in our DFT code, with a search for lower electronic states, 2 runs (96 to 101 atoms): 206 to 399 s each on 16 vCPUs (AMD EPYC).", "optB88-vdW single point on a slab in our DFT code, with a search for lower electronic states, 2 runs (96 to 101 atoms): 52 to 95 s each on 16 vCPUs (AMD EPYC).", "RPBE single point on a slab in our DFT code, with a search for lower electronic states, 2 runs (96 to 101 atoms): 39 to 97 s each on 16 vCPUs (AMD EPYC).", "searches for saddles and their ends with a learned potential, and not DFT (101 atoms): 17 s on one shared H100.", "rev-vdW-DF2 force constants of an adsorbate by finite differences in our DFT code (101 atoms): 1,134 s on 16 vCPUs (AMD EPYC)."]}